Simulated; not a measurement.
{"formula": "Cs2Ca2Be3F12", "space_group": "P2_13", "property": "refractive index and optical absorption", "method": {"name": "r²SCAN by independent particles, moved to HSE06's gap, without excitons, local fields, phonons or spin–orbit coupling", "program": "dft", "known_error": "In our tests on 54 crystals with direct gaps over 1.2 eV, it missed the refractive index measured below the gap by 3% on average, while Abbe numbers were about a quarter too high, and absorption near the edge was often only half the measured."}, "notes": ["The onsets rest on HSE06's gap, which is too narrow in such halides, and leave out excitons, which lower a real edge and so take back part of that error. In our tests on five, that gap lay from 1.5 eV under the measured edge of absorption to 0.3 above it.", "The remaining notes are on the crystal's structure and ground state.", "The gap of a halide in r²SCAN is typically 25 to 35% too narrow, by our tests."], "values": {"refractive_index_at_long_wavelengths": 1.41, "electronic_permittivity": 1.98, "refractive_index_at_589_nm": 1.41, "abbe_number": 110, "onset_of_direct_absorption_at_1_per_μm_eV": 9.83, "onset_above_band_gap_eV": 0.4, "onset_of_direct_absorption_at_10_per_μm_eV": 10.46, "direct_absorption_at_589_nm_per_μm": 0, "efficiency_of_an_ideal_solar_cell_0.5_μm_thick_by_direct_absorption_percent": 0.0}, "structure": {"cell": {"a": 10.644}, "sites": [["Cs", "4a", 0.0633, 0.0633, 0.0633], ["Cs", "4a", 0.2944, 0.2944, 0.2944], ["Ca", "4a", 0.5808, 0.5808, 0.5808], ["Ca", "4a", 0.8424, 0.8424, 0.8424], ["Be", "12b", 0.0311, 0.7382, 0.1247], ["F", "12b", 0.0032, 0.1004, 0.3475], ["F", "12b", 0.022, 0.9429, 0.7926], ["F", "12b", 0.012, 0.8175, 0.246], ["F", "12b", 0.0801, 0.169, 0.7496]], "relaxed_in": "r²SCAN", "starting_structure": "a measured one from the Crystallography Open Database"}, "ground_state": {"method": "r²SCAN", "program": "dft", "energy_above_hull_meV_per_atom": 0, "magnetic_order": "none"}, "notes_on_the_results": {"notes": ["Every transition is moved up by 1.34 eV, which makes the least direct gap 9.43 eV, as in HSE06. That is also its band gap.", "The transition across r²SCAN's least direct gap, at Γ, is forbidden or nearly so: its Kane energy 2|p|²/m is under 0.01 eV. The first transition at that point whose mean Kane energy is 1 eV or more lies 0.40 eV higher.", "Direct absorption that is under 1 per μm, but can still matter in a thick piece, begins at the least direct gap of 9.43 eV.", "Up to 16 eV, the mean ε₂, smoothed by 0.1 eV, has peaks of 2.0 at 12.4 eV, 1.8 at 14.4 eV and 2.9 at 15.7 eV."]}, "run_times": {"this_property": ["HSE06 single point with band energies (76 atoms, 4 k-points, bands at 3 k-points): 43 s on 32 vCPUs (AMD EPYC).", "r²SCAN single point with independent-particle optics (76 atoms, 3×3×3 k-mesh, 596 bands, k·p interpolation between the k-points): 2.2 min on 16 vCPUs (AMD EPYC).", "r²SCAN single point with independent-particle optics (76 atoms, 3×3×3 k-mesh, 1 k-point for the optics, 236 empty bands): 68 s on 16 vCPUs (AMD EPYC).", "Together these used 77 vCPU-minutes."]}}